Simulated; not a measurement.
{"formula": "MnPO4", "space_group": "C2/c", "property": "orbital make-up of the electronic states", "method": {"name": "r²SCAN+U (U = 1.7 eV on Mn), with Löwdin's projections of the states", "program": "our DFT code", "known_error": "In our tests on eleven compounds of Cr to Ni, VASP's U, which acts on other orbitals than our DFT code's, gave the d states 1 to 9 points more of the valence edge, in one made the lowest empty state another band's, and moved the d states' centre up by up to 0.4 eV and the anion's p down by up to 0.6 in the five where those were compared, while another choice of orbitals often changes a share by 10 to 60% of itself."}, "notes": ["Our DFT code projects the states on free atoms' orbitals, made orthogonal by Löwdin's method, and our own script averages over energy, so counts and shares are approximate.", "A shell's centre is the mean energy of the middle 80% of its filled states, over all its element's atoms, and its marks are the means around their 10% and 90% points. Its count includes its share of the bonds, so a formally empty shell has one too.", "What a shell has below the lowest energy that is counted, as in the 2s bands of N, O and F, is left out, so its count can be short.", "Energies are from the valence-band top, and states are counted down to −12 eV. A shell may have gaps between its marks, so its centre is a mean and needn't be a level. Weight in a distant band can pull a mark far out, and the centre too.", "The U lowers the filled states of the shell that it acts on and raises the empty ones, so these figures depend on its size.", "The shares of the highest filled and the lowest empty state are means over any states that are degenerate with them. Those within 0.3 eV can differ, since a flatter band nearby can outweigh that state.", "The rest of the states lies in shells that aren't named, such as most elements' outer s, or in no orbital, as between the atoms. Most metals' empty p shells aren't projected on, so their neighbours' counts and shares take in part of that weight.", "The remaining notes are on the crystal's structure and ground state.", "In our tests on oxides, the gap in r²SCAN with a U missed measured ones by 0.5 eV on average, and was about as often too wide as too narrow.", "r²SCAN+U can choose the wrong magnetic order, or give one to a crystal that really has none."], "caution": "The crystal's structure or ground state is in some doubt; see the notes after the results.", "structure": {"cell": {"a": 11.783, "b": 11.862, "c": 6.796, "beta": 118.4}, "sites": [["Mn", "4e", 0, 0.2248, 0.25], ["Mn", "8f", 0.2208, 0.3416, 0.1339], ["P", "4e", 0, 0.7973, 0.25], ["P", "8f", 0.2314, 0.3868, 0.6144], ["O", "8f", 0.0462, 0.2779, 0.9617], ["O", "8f", 0.1048, 0.1245, 0.7551], ["O", "8f", 0.1294, 0.1103, 0.3471], ["O", "8f", 0.1448, 0.3316, 0.3825], ["O", "8f", 0.1789, 0.4964, 0.1138], ["O", "8f", 0.2238, 0.3151, 0.7996]], "relaxed_in": "r²SCAN+U (U = 1.7 eV on Mn)", "starting_structure": "a calculated one from the Materials Project"}, "values": {"filled_shells": {"Mn 3d": {"electrons_per_atom": 4.9, "centre_eV": -3.2, "lower_mark_eV": -5.8, "upper_mark_eV": -0.6}, "P 3p": {"electrons_per_atom": 1.0, "centre_eV": -5.39, "lower_mark_eV": -6.7, "upper_mark_eV": -2.3}, "O 2p": {"electrons_per_atom": 5.0, "centre_eV": -3.12, "lower_mark_eV": -6.8, "upper_mark_eV": -0.6}}, "shares_within_0.3_eV_of_the_valence_band_top_percent": {"O 2p": 69, "Mn 3d": 28, "the rest": 3}, "shares_within_0.3_eV_of_the_conduction_band_bottom_percent": {"Mn 3d": 56, "O 2p": 33, "P 3p": 2, "the rest": 9}, "shares_of_the_highest_filled_state_percent": {"O 2p": 64, "Mn 3d": 32, "the rest": 3}, "shares_of_the_lowest_empty_state_percent": {"Mn 3d": 56, "O 2p": 33, "P 3p": 2, "the rest": 9}}, "ground_state": {"method": "r²SCAN+U", "program": "our DFT code", "energy_above_hull_meV_per_atom": 37, "magnetic_order": "antiferromagnetic"}, "notes_on_the_results": {"notes": ["The remaining notes are on the crystal's structure and ground state.", "The crystal lies 37 meV per atom above another structure of this formula, one built by analogy with a form of MnAsO₄, in space group P2_1/c.", "The electrons with a U may settle in several states, and this is the lowest that a search found in this cell."]}, "run_times": {"this_property": ["Our DFT code, r²SCAN+U single point with density of states (72 atoms, 36 k-points, 245-point k-mesh for the density of states, spin-polarised): 13 min on 16 vCPUs (Intel Xeon)."]}}